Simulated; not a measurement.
{"formula": "Sr4AuN2", "space_group": "Cmcm", "property": "orbital make-up of the electronic states", "method": {"name": "r²SCAN+rVV10, with Löwdin's projections of the states", "program": "our DFT code", "known_error": "In our tests on 61 crystals, our DFT code and VASP agreed within 0.05 eV on a centre and 1 point on a share nine times in ten, but another choice of orbitals often changes a share by 10 to 60% of itself, and typically moves a centre by 0.1 eV, or by 0.3 for an early metal's d and 0.7 for a metal's p."}, "notes": ["Our DFT code projects the states on free atoms' orbitals, made orthogonal by Löwdin's method, and our own script averages over energy, so counts and shares are approximate.", "A shell's centre is the mean energy of the middle 80% of its filled states, over all its element's atoms, and its marks are the means around their 10% and 90% points. Its count includes its share of the bonds, so a formally empty shell has one too.", "What a shell has below the lowest energy that is counted, as in the 2s bands of N, O and F, is left out, so its count can be short.", "Energies are from the Fermi level, and states are counted down to −12 eV. A shell may have gaps between its marks, so its centre is a mean and needn't be a level. Weight in a distant band can pull a mark far out, and the centre too.", "Densities of states are of both spins, and are converged to about 5%, except beside narrow peaks and in dips. Those at the Fermi level are averaged over about 0.1 eV, so beside a steep edge they take in its tail.", "The rest of the states lies in shells that aren't named, such as most elements' outer s, or in no orbital, as between the atoms. Most metals' empty p shells aren't projected on, so their neighbours' counts and shares take in part of that weight.", "The empty d shell of Sr is projected on for the shares, and not for the counts.", "The d shell of Sr is wide enough to take in part of the neighbours' states, so its weight at the Fermi level can be too high.", "These states are calculated without spin–orbit coupling, which would split Au 5d."], "structure": {"cell": {"a": 3.924, "b": 12.901, "c": 13.458}, "sites": [["Sr", "4a", 0, 0, 0], ["Sr", "4c", 0, 0.4275, 0.25], ["Sr", "8f", 0, 0.2618, 0.5997], ["Au", "4c", 0, 0.1166, 0.25], ["N", "8f", 0, 0.3629, 0.0665]], "relaxed_in": "r²SCAN+rVV10", "starting_structure": "a calculated one from the Alexandria database"}, "values": {"filled_shells": {"Au 5d": {"electrons_per_atom": 9.9, "centre_eV": -4.98, "lower_mark_eV": -5.1, "upper_mark_eV": -4.8}, "N 2p": {"electrons_per_atom": 4.8, "centre_eV": -1.52, "lower_mark_eV": -2.2, "upper_mark_eV": -1.1}}, "states_at_the_fermi_level_per_eV_per_atom": 0.35, "mean_states_per_eV_per_atom_in_ranges_from_the_fermi_level": {"−1.5 to 0 eV": 0.65, "−0.3 to 0 eV": 0.34, "0 to 0.3 eV": 0.5, "0 to 1.5 eV": 0.5}, "shares_at_the_fermi_level_percent": {"Sr 4d": 47, "N 2p": 17, "Au 5d": 1, "the rest": 35}, "states_at_the_fermi_level_per_eV_per_atom_of_its_element": {"Sr 4d": 0.29, "Au 5d": 0.02, "N 2p": 0.21}}, "ground_state": {"method": "r²SCAN+rVV10", "program": "our DFT code", "energy_above_hull_meV_per_atom": 76, "magnetic_order": "none"}, "notes_on_the_results": {"notes": ["Within 1.5 eV of the Fermi level the density of states, per eV and atom and averaged over about 0.1 eV, is highest (2.33) at −1.20 eV. It stays above half of that from −1.58 to −1.07 eV, which reaches beyond those 1.5 eV. Within 1.5 eV of the Fermi level it is lowest (0.004) at −0.75 eV."]}, "run_times": {"this_property": ["Our DFT code, r²SCAN+rVV10 single point with density of states, 2 runs (14 atoms, 300 k-points, 1,620-point k-mesh for the density of states): 48 to 68 s each on 16 vCPUs.", "Of these, the runs added for the analysis of the shells (methods run: r²SCAN+rVV10) used 13 vCPU-minutes.", "Of these, the runs added for the analysis of the Fermi level (methods run: r²SCAN+rVV10) used 18 vCPU-minutes.", "A calculation may also rest on runs that weren't added for it."]}}